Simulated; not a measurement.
{"formula": "BaRhAsO6", "space_group": "P312", "property": "electric field gradients and quadrupole couplings", "method": {"name": "r²SCAN", "program": "dft", "known_error": "In our tests on 74 crystals, none a known magnet or with a U, 83 quadrupole couplings lay typically 10% from the measured ones, but small ones can be far off, and in four salts with nearly degenerate d orbitals Fe's Mössbauer splittings were mostly 1.6 to 3 times too large."}, "notes": ["The gradients are for atoms at rest. Vzz is the tensor's principal value of largest size. A coupling is the size of eQVzz/h, for the isotope's tabulated quadrupole moment Q (Stone, IAEA, INDC(NDS)-0833, 2021).", "The gradients are those of the magnetic state, whose order, uneven filling of the orbitals or slight distortion can give a site a gradient or an asymmetry that the structure's symmetry forbids. Where it makes a site's atoms differ, the largest is given. An NQR line leaves out the hyperfine field of that order, which would split it.", "The remaining notes are on the crystal's structure and ground state.", "r²SCAN can choose the wrong magnetic order, or give one to a crystal that really has none."], "caution": "Some of these results are doubtful; see the notes after them.", "values": {"sites": {"Ba": {"Vzz_1e21_V_per_m2": -13.0, "asymmetry": 0.01, "isotope": "137Ba", "quadrupole_coupling_size_MHz": 74.1, "highest_NQR_line_MHz": 37.1}, "Rh": {"Vzz_1e21_V_per_m2": -18.0, "asymmetry": 0.03}, "As": {"Vzz_1e21_V_per_m2": 1.65, "asymmetry": 0.13, "Vzz_axis": "along c", "isotope": "75As", "quadrupole_coupling_size_MHz": 12.4, "highest_NQR_line_MHz": 6.22}, "O": {"Vzz_1e21_V_per_m2": 8.36, "asymmetry": 0.99, "isotope": "17O", "quadrupole_coupling_size_MHz": 5.17, "highest_NQR_line_MHz": 1.37}}}, "structure": {"cell": {"a": 5.068, "c": 5.78}, "sites": [["Ba", "1a", 0, 0, 0], ["Rh", "1d", "1/3", "2/3", 0.5], ["As", "1f", "2/3", "1/3", 0.5], ["O", "6l", 0.3978, 0.016, 0.315]], "relaxed_in": "r²SCAN", "starting_structure": "a calculated one from the Alexandria database"}, "ground_state": {"method": "r²SCAN", "program": "dft", "energy_above_hull_meV_per_atom": 96, "magnetic_order": "antiferromagnetic"}, "notes_on_the_results": {"notes": ["By Löwdin's projections, As's p orbital along the axis of Vzz holds 0.64 electrons, and the two across it 0.67 each on average. These counts move charge from anions to cations, so they compare only between sites with like neighbours, and to about 0.03 electron. In our tests an imbalance of under 0.2 electron followed the gradient poorly.", "Where the asymmetry is near 1, Vzz's sign and axis say little.", "The remaining notes are on the crystal's structure and ground state.", "Without a U, the gap in r²SCAN of a compound with moments on an open d shell can be several times too narrow.", "The ground state leaves out spin–orbit coupling, which is strong on Rh, and can change or remove the moments, and with them the order and any gap."]}, "run_times": {"this_property": ["r²SCAN single point with electric field gradients (18 atoms, 224 k-points, spin-polarised): 56 s on 16 vCPUs (AMD EPYC).", "r²SCAN single point (18 atoms, 224 k-points, spin-polarised): 66 s on 16 vCPUs (AMD EPYC).", "Together these used 33 vCPU-minutes."]}}